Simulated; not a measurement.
{"formula": "TiAl3", "space_group": "I4/mmm", "property": "dilute substitutional solute", "of": {"solute": "La"}, "method": {"name": "r²SCAN supercell, relaxed in a fixed cell and corrected for its strain", "program": "dft", "known_error": "In pure non-magnetic metals, plain r²SCAN missed 22 measured heats of solution by 0.13 eV on average and up to 0.5, 32 changes of volume by 0.6 Å³ and up to 3.8, with transition metals' the worst, and 18 bindings with a vacancy by 0.07 eV and up to 0.2, and all three heats at saturation were 0.3 to 0.7 eV too high; no compound was checked."}, "notes": ["One atom of La took the place of one of Ti or Al in a supercell of 80 atoms that repeats every 8.6 Å, and the atoms were relaxed in the fixed cell. Each of seven unlike sites was calculated.", "An element's sites are numbered in the order in which the structure lists them."], "structure": {"cell": {"a": 3.853, "c": 33.607}, "sites": [["Ti", "4e", 0, 0, 0.0583], ["Ti", "4e", 0, 0, 0.3135], ["Al", "4c", 0, 0.5, 0], ["Al", "4d", 0, 0.5, 0.25], ["Al", "4e", 0, 0, 0.1873], ["Al", "4e", 0, 0, 0.4377], ["Al", "8g", 0, 0.5, 0.1236]], "relaxed_in": "r²SCAN", "starting_structure": "a calculated one from the Materials Cloud three-dimensional crystals database, as copied in the data set Massive Atomic Diversity"}, "values": {"replaces": "Ti", "site": ["Ti", "4e", 0, 0, 0.0583], "heat_of_solution_from_its_element_eV": 0.64, "chemical_potential_of_the_replaced_atom_for_that_heat_from_its_element_eV": -1.75, "heat_of_solution_at_saturation_eV": 2.56, "change_of_volume_Å3_per_solute_atom": 23.3}, "ground_state": {"method": "r²SCAN", "program": "dft", "energy_above_hull_meV_per_atom": 0, "magnetic_order": "none"}, "notes_on_the_results": {"notes": ["Its heat of solution on Ti1 is 0.64 eV, counted from double hcp La (space group P6_3/mmc). That is for the growth of the host that favours the solute most, with a chemical potential, counted from the element at 0 K, of −1.75 eV for Ti, in equilibrium with elemental Al. The heat would be 0.74 eV on Ti2, 2.00 eV on Al3, 2.76 eV on Al4, 2.97 eV on Al5, 2.97 eV on Al2 and 3.89 eV on Al1, in the growth that favours each. So those differences needn't be site preferences. The La prefers the site of Ti1 to that of Al3 by 1.70 eV where the host is grown poorest in Ti, and the site of Ti1 to that of Al3 by 0.33 eV where it is poorest in Al. At saturation the heat on Ti1 is 2.56 eV, with chemical potentials, counted from the elements at 0 K, of −1.85 eV for La and −1.68 eV for Ti, in equilibrium with solid LaAl₃ from the Materials Project. The higher the heat at saturation, the less dissolves.", "With the La on Ti1, relaxing moves the nearest atoms: 12 Al by 0.12 Å outwards on average. The La stays on the site, and as nearest neighbours has 12 Al at 2.86 to 3.03 Å. By the cell's stress and the host's bulk modulus, each atom of La would swell the crystal by 23.3 Å³, or 149% of a mean atom's volume. For the fixed cell's strain, 0.10 eV has been taken off its energy there. For a large misfit, larger cells changed the heats by up to 0.2 eV in our three tests, and may change them by more. This state has no moments, and no run started with one on the solute.", "On Ti2 the La would change the volume by +24.0 Å³, has next to no moment, and has 12 Al at 2.87 to 3.00 Å. On Al3 it would change the volume by +20.8 Å³, has a moment of 0.17 μB, and has 4 Ti at 2.94 Å and 8 Al at 3.00 Å. On Al4 it would change the volume by +22.3 Å³, has next to no moment, and has 8 Al at 2.91 to 3.02 Å and 4 Ti at 2.92 Å. On Al5 it would change the volume by +19.6 Å³, has next to no moment, and has 4 Ti at 2.77 to 3.11 Å and 8 Al at 2.97 to 3.05 Å.", "No site between the atoms was calculated. Each cell was relaxed again after the La had been pushed 0.3 Å off its place, so that no symmetry could hold it. That gained no more than 0.02 eV. A lower form may still have been missed. Zero-point motion and the entropy of vibrations are left out."]}, "run_times": {"this_property": ["Choice of a supercell: 3 s on 16 vCPUs (AMD EPYC).", "r²SCAN single point, 16 runs: from 40 s (16 atoms, 700 k-points) to 4.6 min (80 atoms, 140 k-points) on 16 vCPUs (AMD EPYC), summing to 38 min.", "r²SCAN single point (80 atoms, 140 k-points, spin-polarised): 7.0 min on 32 vCPUs (AMD EPYC).", "r²SCAN relaxation in a fixed cell, 22 runs (80 atoms, 18 k-points): from 35 s (4 steps) to 3.8 min (spin-polarised, 7 steps) on 16 vCPUs (AMD EPYC), summing to 29 min.", "Together these used 22 vCPU-hours.", "Its runs, timed or not, include those on the perfect crystal, but not any shared ones behind its elements' energies and its competing phases."]}}